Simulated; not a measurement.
{"formula": "AgHgInF6", "space_group": "P4_2nm", "property": "band gap", "method": {"name": "HSE06, without phonons or spin–orbit coupling, but for the values that name the coupling", "program": "dft", "known_error": "In our tests on 80 compounds of Cu or Ag, HSE06 missed the measured gap by 0.35 eV on average, and was usually too narrow."}, "notes": ["The change that spin–orbit coupling makes to the gap is from HSE06 made self-consistent with it."], "values": {"band_gap_eV": 2.1, "gap_type": "indirect", "valence_top_at": "R", "conduction_bottom_at": "Γ", "least_direct_gap_eV": 2.23, "least_direct_gap_at": "Γ", "band_gap_with_spin_orbit_eV": 2.04, "least_direct_gap_with_spin_orbit_eV": 2.15}, "structure": {"cell": {"a": 5.212, "c": 10.636}, "sites": [["Ag", "2a", 0, 0, 0], ["Hg", "2a", 0, 0, 0.3319], ["In", "2a", 0, 0, 0.6655], ["F", "4c", 0.1805, 0.1805, 0.5135], ["F", "4c", 0.1936, 0.1936, 0.8092], ["F", "4c", 0.2185, 0.2185, 0.1741]], "relaxed_in": "r²SCAN", "starting_structure": "a calculated one from the Alexandria database"}, "ground_state": {"method": "r²SCAN", "program": "dft", "energy_above_hull_meV_per_atom": 36, "band_gap_eV": 0.65, "band_gap_with_spin_orbit_eV": 0.59, "magnetic_order": "none"}, "run_times": {"this_property": ["HSE06 single point with band energies, 2 runs (18 atoms): 31 s (16 k-points, bands at 1 k-point) and 72 s (75 k-points, bands at 6 k-points) on 16 vCPUs (Intel Xeon).", "HSE06+SOC single point with band energies (18 atoms, 16 k-points, bands at 1 k-point): 82 s on 32 vCPUs (Intel Xeon).", "Together these used 71 vCPU-minutes."]}}